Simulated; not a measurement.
{"formula": "Ca2BiFeO6", "space_group": "C2/m", "property": "effective masses", "method": {"name": "r²SCAN+U without spin–orbit coupling or phonons, as the bare bands' conductivity masses, averaged over each edge's carriers at 300 K", "program": "The DFT code and BoltzTraP2 26.3.1", "known_error": "We have no test on magnets, whose masses depend strongly on the functional and the U."}, "notes": ["A carrier's mass is the harmonic mean over directions.", "The distance to the next band is the least at one k-point, among the states within 0.1 eV of the edge.", "The masses are averaged over magnetic domains.", "The moments are held in their order, which a real crystal may have lost at 300 K. Another order, even of nearly the same energy, can halve or double a heavy mass.", "These masses can depend strongly on the U, and with the same U two codes differed by a quarter in one of our tests. Real carriers in such a crystal may hop as small polarons, which are left out.", "The remaining notes are on the crystal's structure and ground state.", "In our tests on oxides, the gap in r²SCAN with a U missed measured ones by 0.5 eV on average, and was about as often too wide as too narrow.", "r²SCAN+U can choose the wrong magnetic order, or give one to a crystal that really has none."], "structure": {"cell": {"a": 9.647, "b": 5.623, "c": 5.609, "beta": 124.72}, "sites": [["Ca", "4i", 0.2482, 0, 0.7254], ["Bi", "2a", 0, 0, 0], ["Fe", "2d", 0, 0.5, 0.5], ["O", "4i", 0.255, 0, 0.1455], ["O", "8j", 0.0616, 0.255, 0.3178]], "relaxed_in": "r²SCAN+U (U = 2.5 eV on Fe)", "starting_structure": "a calculated one from the Alexandria database"}, "values": {"electron_mass_mₑ": 0.75, "electron_masses_by_direction_mₑ": {"at 4° from the normal to the bc plane": 0.66, "along b": 0.77, "at 4° from c": 0.83}, "electron_density_of_states_mass_mₑ": 0.73, "effective_density_of_conduction_states_at_300_K_per_cm3": 1.6e+19, "distance_to_the_next_conduction_band_of_its_spin_eV": 1.18, "hole_mass_mₑ": 1.1, "hole_masses_by_direction_mₑ": {"at 4° from the normal to the bc plane": 0.72, "along b": 1.5, "at 4° from c": 1.5}, "hole_density_of_states_mass_mₑ": 2.3, "effective_density_of_valence_states_at_300_K_per_cm3": 8.8e+19, "distance_to_the_next_valence_band_of_its_spin_eV": 0.33}, "ground_state": {"method": "r²SCAN+U", "program": "dft", "energy_above_hull_meV_per_atom": 19, "magnetic_order": "antiferromagnetic"}, "notes_on_the_results": {"notes": ["The magnetic cell is twice as large as the crystal's primitive cell. That folds the bands, so the next band can be the same one, brought from another wavevector."]}, "run_times": {"this_property": ["r²SCAN+U single point with band energies, 5 runs (20 atoms, 150 k-points, spin-polarised): from 35 s (bands at 320 k-points) to 43 s (bands at 285 k-points) on 16 vCPUs (AMD EPYC), summing to 3.3 min.", "BoltzTraP2, band interpolation and Boltzmann transport (20 atoms, 6 bands, 628 irreducible k-points): 10 s on 4 vCPUs (AMD EPYC).", "Together these used 53 vCPU-minutes."]}}